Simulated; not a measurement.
{"formula": "SrWO4", "space_group": "I4_1/a", "property": "the optical frequencies, with the atoms that move in each", "method": {"name": "lattice dynamics at Γ, starting from the crystal as relaxed in AM05", "program": "VASP 6.6.1", "run_in": "AM05", "as_run": ["VASP calculated the vibrations at Γ from displacements in AM05, for the relaxed crystal."], "in_general": "The harmonic frequencies at the zone centre of the primitive cell are calculated in the ground state's own method and magnetic order, for a metal or an insulator. They leave out the longitudinal shift, anharmonicity and the rest of the zone, so they can't show that a crystal is stable. Against 15 or more crystals' measurements, r²SCAN's and HSE06's highest frequency was typically 2 or 3% off, more if soft. Our DFT code gives the force constants, or VASP the forces on displaced atoms, from which our own scripts take them. The scripts impose the crystal's symmetry and the acoustic sum rule, and find the modes."}, "notes": ["VASP calculated the vibrations at Γ from displacements in AM05, for the relaxed crystal."], "values": {"lowest_optical_vibration_at_Γ_in_cm⁻¹": 70, "highest_vibration_at_Γ_without_the_longitudinal_shift_in_cm⁻¹": 920}, "structure": {"origin_choice": 2, "cell": {"a": 5.434, "c": 11.96}, "sites": [["Sr", "4a", 0, 0.25, 0.125], ["W", "4b", 0, 0.25, 0.625], ["O", "16f", 0.14, 0.014, 0.7076]], "relaxed_in": "AM05", "starting_structure": "a calculated one from the Materials Project"}, "notes_on_the_results": {"notes": ["Optical vibrations at Γ in cm⁻¹, each with the element that has the largest share of its kinetic energy: 70 (80% W), 97 (×2, 69% W), 123 (×2, 86% Sr), 129 (×2, 61% O), 131 (71% Sr), 139 (×2, 43% O), 151 (94% Sr), 184 (100% O), 225 (×2, 93% O), 234 (100% O), 244 (90% O), 292 (×2, 90% O), 320 (99% O), 322 (100% O), 360 (97% O), 365 (×2, 95% O), 392 (98% O), 396 (100% O), 794 (90% O), 796 (×2, 88% O), 802 (×2, 88% O), 833 (87% O), 919 (100% O), 920 (100% O). In a polar crystal these are the transverse frequencies.", "Each element's frequency in cm⁻¹, if one of its atoms moved in every primitive cell, all in step, with the other atoms held, as a root mean square over sites and directions: Sr 127, W 300 and O 518. The root mean square of all the frequencies at Γ, with the three acoustic ones as zero, is 443 cm⁻¹."]}, "run_times": {"this_calculation": ["VASP, AM05 forces in one displaced cell for Γ phonons, 10 runs (12 atoms, 75 k-points): 2.8 to 7.2 min each on 16 vCPUs, summing to 43 min."]}}